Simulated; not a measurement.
{"material": "amorphous Al₇₀Mg₃₀ oxynitride with 45% N", "family": "silicate glasses and oxynitrides", "design": {"base": "Al", "second": "Mg", "second_percent": 30, "third": null, "third_percent": 0, "fourth": null, "fourth_percent": 0, "nitrogen": 45}, "nominal_atomic_percent": {"Al": 33.3, "Mg": 14.27, "N": 23.59, "O": 28.83}, "method": "The learned potential PET-MAD-S 1.6 cooled 6 melts of about 102 atoms (starting temperature 3300 to 3600 K) at 73 to 80 K/ps, with its pressure corrected to DFT's, to 45% of their starting temperature, and then to 300 K in a few ps. r²SCAN+rVV10 then relaxed each glass's atoms and volume at 0 K. Springs kept the hot anions from pairing. So fast a quench leaves more disorder than a real glass has, and the composition may really crystallise or unmix. VASP then calculated the cells in r²SCAN+rVV10 at one k-point, without spin. A cell counts as relaxed if no force is over 0.15 eV/Å. A learned potential proposes how the ions follow a strain or a field, and directions in which it slides are pinned. That can leave one cell's modulus a fifth too high. The moduli are Voigt's averages, an upper bound. Neighbours are counted within 1.32 times the cation's usual distance to its three nearest anions, and their means are over the cations. The mean bond length averages each kind of bond's median. The formation energy is from the elements' crystals and molecules, whose runs had their own cutoff and k-meshes, with no correction. The electrons' responses are plain r²SCAN's. The spectrum is of independent electrons on a finer mesh, with the empty bands raised by HSE06's shift. Tauc's line is fitted where α is 30,000 to 200,000 per cm, and no gap is given where it ends well below the cells' lowest transitions. The index is at 633 nm, from ε∞ in a finite field, with that spectrum's dispersion.", "check_against_measurements": {"summary": "Against measurements on dense films and bulk glasses of oxides and oxynitrides, this method's mean error, and its root-mean-square error in a change, were: density 1% low and 5% (45 cases); Young's modulus 18% low and 21% (29 cases); index 1% high and 3% (34 cases); dielectric constant κ 3% low and 37% (76 cases); Tauc gap 13% low and 23% (31 cases, and 1 with no value). Over amorphous materials of all sorts, they were 1% high and 2% for 50 bond lengths, and 1% high and 13% for 53 coordination numbers. No formation energy or thermal conductivity was compared.", "properties": {"density": {"bar": "met", "least_change_taken_as_resolved": "12%"}, "Young's modulus": {"bar": "missed, with an error in a change of 21% (23% among films), against a bar of 11% and 64% for predicting no change", "least_change_taken_as_resolved": "26%"}, "refractive index": {"bar": "missed, with an error in a change of 4.1% among films, against a bar of 3.5% and 19% for predicting no change", "least_change_taken_as_resolved": "7%"}, "dielectric constant κ": {"bar": "missed, with an error in a change of 37% (45% among films), against a bar of 15% and 90% for predicting no change", "least_change_taken_as_resolved": "57%"}, "Tauc gap": {"bar": "missed, with an error in a change of 23%, against a bar of 9% and 39% for predicting no change", "least_change_taken_as_resolved": "26%"}, "mean bond length": {"bar": "missed, with an error in a change of 2.7% among films, against a bar of 2% and 22% for predicting no change", "least_change_taken_as_resolved": "4%"}, "mean coordination number": {"bar": "missed, with an error in a change of 13% (15% among films), against a bar of 10% and 69% for predicting no change", "least_change_taken_as_resolved": "17%"}}}, "density_g_per_cm3": {"mean": 2.969, "standard_error": 0.026, "cells": 6}, "youngs_modulus_gpa": {"mean": 165.859, "standard_error": 4.068, "cells": 6}, "refractive_index": {"mean": 1.87, "standard_error": 0.008, "cells": 4}, "static_dielectric_constant": {"mean": 9.998, "standard_error": 0.302, "cells": 4}, "tauc_gap_ev": {"mean": 3.82, "standard_error": 0.053, "cells": 4}, "mean_coordination": {"mean": 4.179, "standard_error": 0.035, "cells": 6}, "mean_bond_length_angstrom": {"mean": 1.91, "standard_error": 0.003, "cells": 6}, "formation_energy_ev_per_atom": {"mean": -2.236, "standard_error": 0.008, "cells": 6}, "reuss_lower_bound_on_youngs_modulus_gpa": 154.195, "neighbours": {"Al": {"N": {"number": 2.172, "median_distance_angstrom": 1.867}, "O": {"number": 1.863, "median_distance_angstrom": 1.796}}, "Mg": {"N": {"number": 1.782, "median_distance_angstrom": 2.124}, "O": {"number": 2.736, "median_distance_angstrom": 2.032}}, "N": {"Al": {"number": 3.076, "median_distance_angstrom": 1.867}, "Mg": {"number": 1.076, "median_distance_angstrom": 2.124}}, "O": {"Al": {"number": 2.147, "median_distance_angstrom": 1.796}, "Mg": {"number": 1.345, "median_distance_angstrom": 2.032}}}, "spectrum": {"note": "Near and below the gap it includes the defect states that so fast a quench leaves.", "photon_energy_ev": [2.8, 3.3, 3.8, 4.3, 4.8, 5.3, 5.8, 6.3, 6.8], "epsilon_2": [0.0, 0.028, 0.037, 0.177, 0.301, 0.538, 0.851, 1.078, 1.483]}, "notes_on_the_results": {"remarks": ["HSE06's highest filled and lowest empty levels at Γ, which may be a defect's, lie 3.62, 3.32, 3.30, 3.59 eV apart in the cells. It puts the six levels on each side of the gap 0.84 eV further apart, on average, than r²SCAN does.", "Tauc's line is fitted to the cells' mean r²SCAN spectrum of independent electrons, raised by that much, where α is 30,000 to 200,000 cm⁻¹. α first reaches 10,000 cm⁻¹ at 4.10 eV and 100,000 cm⁻¹ at 5.70 eV.", "The cells' own indices are 1.861, 1.867, 1.895, 1.858, and those cells' mean density is 2.985 g/cm³."]}, "run_times": ["melt and quench on the learned potential PET-MAD-S 1.6 (with VASP's single points, to correct its pressure), 6 runs (99 to 105 atoms): 6,025 to 10,887 s each on 4 vCPUs (AMD EPYC).", "r²SCAN+rVV10 relaxation in VASP, 6 runs (99 to 105 atoms): 166 to 466 s each on 16 vCPUs (AMD EPYC, Intel Xeon).", "r²SCAN response to a field in VASP, 4 runs (99 to 103 atoms): 452 to 981 s each on 16 vCPUs (AMD EPYC).", "r²SCAN+rVV10 force constants in VASP, 4 runs (99 to 103 atoms): 389 to 682 s each on 16 vCPUs (AMD EPYC, Intel Xeon).", "r²SCAN+rVV10 elastic constants in VASP, 6 runs (99 to 105 atoms): 558 to 1,000 s each on 16 vCPUs (AMD EPYC).", "HSE06 levels in VASP, 4 runs (99 to 103 atoms): 82 to 140 s each on 16 vCPUs (AMD EPYC, Intel Xeon).", "r²SCAN optical spectrum in VASP, 4 runs (99 to 103 atoms): 275 to 404 s each on 16 vCPUs (AMD EPYC, Intel Xeon)."]}